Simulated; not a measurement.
{"formula": "Ag3NbCl8", "space_group": "C222", "property": "band gap", "method": {"name": "HSE06, without phonons or spin–orbit coupling, but for the values that name the coupling", "program": "dft", "known_error": "In our tests on nine compounds of Cu with an early transition metal, HSE06 was usually too wide, by 0.3 eV on average, and in two such oxides of Ag it was within 0.25."}, "notes": ["Coordinates of k are in the reciprocal axes of the conventional cell."], "structure": {"cell": {"a": 8.708, "b": 8.251, "c": 8.487}, "sites": [["Ag", "2a", 0, 0, 0], ["Ag", "4k", 0.25, 0.25, 0.8562], ["Nb", "2d", 0, 0, 0.5], ["Cl", "4g", 0, 0.2952, 0], ["Cl", "4h", 0, 0.2819, 0.5], ["Cl", "8l", 0.1955, 0.014, 0.3017]], "relaxed_in": "r²SCAN+rVV10", "starting_structure": "a calculated one from the Alexandria database"}, "values": {"band_gap_eV": 1.95, "gap_type": "direct", "valence_top_at": "zone-boundary point k = (0.5, 0.5, 0.5)", "conduction_bottom_at": "zone-boundary point k = (0.5, 0.5, 0.5)", "least_direct_gap_eV": 1.95, "band_gap_with_spin_orbit_eV": 1.92}, "ground_state": {"method": "r²SCAN+rVV10", "program": "dft", "energy_above_hull_meV_per_atom": 57, "band_gap_eV": 1.24, "magnetic_order": "none"}, "notes_on_the_results": {"notes": ["The valence bands are as high at a point near k = (0, 0.5, 0.5), to within 0.01 eV.", "The gap with spin–orbit coupling is HSE06's, less the 0.03 eV that the coupling takes from the gap in r²SCAN on this structure."]}, "run_times": {"this_property": ["HSE06 single point with band energies (12 atoms, 64 k-points, bands at 2 k-points): 53 s on 16 vCPUs (Intel Xeon).", "r²SCAN single point, 2 runs (12 atoms): 9 s (32 k-points) and 18 s (144 k-points) on 4 vCPUs (Intel Xeon).", "r²SCAN single point with band energies (12 atoms, 32 k-points, bands at 60 k-points): 18 s on 16 vCPUs (Intel Xeon).", "r²SCAN single point with band energies, 2 runs (12 atoms, 32 k-points): 13 s (bands at 20 k-points) and 41 s (bands at 45 k-points) on 4 vCPUs (Intel Xeon).", "r²SCAN+SOC single point with band energies (12 atoms, 32 k-points, with a search for the band edges over many further k-points): 60 s on 16 vCPUs (Intel Xeon).", "Together these used 40 vCPU-minutes.", "Of these, the runs added for a study of the band edges with spin–orbit coupling (methods run: r²SCAN, r²SCAN+SOC) used 26 vCPU-minutes.", "A calculation may also rest on runs that weren't added for it."]}}